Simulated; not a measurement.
{"formula": "Sr3CaH4Br4", "space_group": "P4mm", "property": "orbital make-up of the electronic states", "method": {"name": "r²SCAN+rVV10, with Löwdin's projections of the states", "program": "our DFT code", "known_error": "In our tests on 61 crystals, our DFT code and VASP agreed within 0.05 eV on a centre and 1 point on a share nine times in ten, but another choice of orbitals often changes a share by 10 to 60% of itself, and typically moves a centre by 0.1 eV, or by 0.3 for an early metal's d and 0.7 for a metal's p."}, "notes": ["Our DFT code projects the states on free atoms' orbitals, made orthogonal by Löwdin's method, and our own script averages over energy, so counts and shares are approximate.", "A shell's centre is the mean energy of the middle 80% of its filled states, over all its element's atoms, and its marks are the means around their 10% and 90% points. Its count includes its share of the bonds, so a formally empty shell has one too.", "Energies are from the valence-band top, and states are counted down to −12 eV, or −17 for Br 4p. A shell may have gaps between its marks, so its centre is a mean and needn't be a level. Weight in a distant band can pull a mark far out, and the centre too.", "The shares of the highest filled and the lowest empty state are means over any states that are degenerate with them. Those within 0.3 eV can differ, since a flatter band nearby can outweigh that state.", "The rest of the states lies in shells that aren't named, such as most elements' outer s, or in no orbital, as between the atoms. Most metals' empty p shells aren't projected on, so their neighbours' counts and shares take in part of that weight.", "The empty d shells of Sr and Ca are projected on for the shares, and not for the counts.", "The d shells of Sr and Ca are wide enough to take in part of the neighbours' states, so their weight in the filled states can be too high.", "These states are calculated without spin–orbit coupling, which would split Br 4p.", "The remaining notes are on the crystal's structure and ground state.", "The gap in r²SCAN+rVV10 is typically 20 to 30% too narrow, by our tests."], "caution": "The crystal's structure or ground state is in some doubt; see the notes after the results.", "structure": {"cell": {"a": 4.137, "c": 14.478}, "sites": [["Sr", "1a", 0, 0, 0], ["Sr", "1a", 0, 0, 0.4887], ["Sr", "1b", 0.5, 0.5, 0.6799], ["Ca", "1b", 0.5, 0.5, 0.179], ["H", "2c", 0.5, 0, 0.0942], ["H", "2c", 0.5, 0, 0.5845], ["Br", "1a", 0, 0, 0.2567], ["Br", "1a", 0, 0, 0.7628], ["Br", "1b", 0.5, 0.5, 0.4066], ["Br", "1b", 0.5, 0.5, 0.9172]], "relaxed_in": "r²SCAN+rVV10", "starting_structure": "a calculated one, made by putting other elements into a structure from the Materials Project or the Crystallography Open Database and relaxing it with the learned potential PET-OMat"}, "values": {"filled_shells": {"H 1s": {"electrons_per_atom": 1.7, "centre_eV": -0.84, "lower_mark_eV": -2.7, "upper_mark_eV": -0.3}, "Br 4p": {"electrons_per_atom": 5.8, "centre_eV": -2.12, "lower_mark_eV": -3.3, "upper_mark_eV": -0.9}}, "shares_within_0.3_eV_of_the_valence_band_top_percent": {"Br 4p": 50, "H 1s": 36, "Sr 4d": 9, "Ca 3d": 2, "the rest": 3}, "shares_within_0.3_eV_of_the_conduction_band_bottom_percent": {"Sr 4d": 68, "Ca 3d": 23, "Br 4p": 1, "the rest": 8}, "shares_of_the_highest_filled_state_percent": {"Br 4p": 63, "H 1s": 32, "the rest": 4}, "shares_of_the_lowest_empty_state_percent": {"Sr 4d": 71, "Ca 3d": 21, "the rest": 8}}, "ground_state": {"method": "r²SCAN+rVV10", "program": "our DFT code", "energy_above_hull_meV_per_atom": 11, "magnetic_order": "none"}, "notes_on_the_results": {"notes": ["The remaining notes are on the crystal's structure and ground state.", "The crystal's strongest bonds, judged by their lengths, formed layers before its relaxation, and now form a three-dimensional network."]}, "run_times": {"this_property": ["Our DFT code, r²SCAN+rVV10 single point with density of states, 2 runs (12 atoms, 108 k-points, 784-point k-mesh for the density of states): 12 to 17 s each on 16 vCPUs (AMD EPYC).", "Of these, the runs added for the analysis of the shells (methods run: r²SCAN+rVV10) used 3.2 vCPU-minutes.", "Of these, the runs added for the analysis of the band edges (methods run: r²SCAN+rVV10) used 4.5 vCPU-minutes.", "A calculation may also rest on runs that weren't added for it."]}}